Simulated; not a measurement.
{"formula": "Mg2Sn", "space_group": "Fm-3m", "property": "relaxed structure and ground state", "method": {"name": "r²SCAN", "program": "VASP 6.6.1", "in_general": "The crystal is relaxed with density functional theory in VASP, a plane-wave PAW code, using r²SCAN, a meta-GGA functional, with spin. DFT starts from a learned potential's guess (PET-MAD or PET-OMat) where that lies near the starting structure, and from the starting structure too where the guess goes far. A few collinear magnetic orders are tried wherever a moment survives, and the relaxation keeps the starting symmetry unless such an order lowers it. All this is at 0 K, for perfectly ordered crystals, without zero-point energy, spin–orbit coupling, a Hubbard U or long-range dispersion forces. VASP gives the energies, forces and stresses, and our own optimiser moves the atoms and the cell, with the stress corrected for the finite cutoff."}, "values": {"volume_Å3_per_atom": 25.63, "density_g_per_cm3": 3.61, "formation_energy_eV_per_atom": -0.257, "cohesive_energy_eV_per_atom": 2.47, "band_gap_eV": 0.18, "least_direct_gap_eV": 2.01, "magnetic_order": "none"}, "structure": {"cell": {"a": 6.75}, "sites": [["Mg", "8c", 0.25, 0.25, 0.25], ["Sn", "4a", 0, 0, 0]], "relaxed_in": "r²SCAN", "starting_structure": "a measured one from the Crystallography Open Database", "before_relaxation": {"space_group": "Fm-3m", "cell": {"a": 6.759}, "sites": [["Mg", "8c", 0.25, 0.25, 0.25], ["Sn", "4a", 0, 0, 0]]}}, "measured": ["Measured at an unlisted temperature: a = 6.759 Å (Brauer and Tiesler, Zeitschrift für anorganische und allgemeine Chemie 262, 319, 1950; COD 1537878). The relaxed volume is 0.4% smaller."], "notes_on_the_results": {"notes": ["Relaxed Mg₂Sn: space group Fm-3m, 3 atoms in the primitive cell, 25.63 Å³ per atom, 3.61 g/cm³", "Neighbours: Mg has 4 Sn at 2.92 Å and 6 Mg at 3.38 Å. Sn has 8 Mg at 2.92 Å [cube].", "Formation energy: −0.257 eV per atom, from hcp Mg (space group P6_3/mmc) and grey Sn (space group Fd-3m).", "Magnetism: no moments survive from a start with parallel spins.", "Band gap (r²SCAN): 0.18 eV, indirect, from Γ to X. The least direct gap is 2.01 eV, at L."]}, "run_times": {"this_calculation": ["VASP, r²SCAN single point, 2 runs (3 atoms): 34 s (4×4×4 k-mesh, spin-polarised, light settings) and 51 s (7×7×7 k-mesh) on 4 vCPUs.", "The learned potential PET-OMat, finite-difference Hessian to precondition DFT's relaxation (3 atoms): 11 s on 4 vCPUs (AMD EPYC).", "VASP, r²SCAN relaxation (3 atoms, 5×5×5 k-mesh, 3 steps): 44 s on 4 vCPUs (AMD EPYC).", "VASP, r²SCAN single point with band energies (3 atoms, 7×7×7 k-mesh, bands at 140 k-points): 2.5 min on 4 vCPUs (Intel Xeon).", "Together these used 19 vCPU-minutes."]}}